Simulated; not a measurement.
{"formula": "BSb", "space_group": "F-43m", "property": "formation and cohesive energy", "units": {"formation energy": "eV per atom", "cohesive energy": "eV per atom"}, "notes": ["These energies are for 0 K, without zero-point motion, and without spin–orbit coupling unless their method names it.", "The starting structure is a calculated one from the Materials Project, with 2 atoms in the primitive cell.", "A method without structure_from relaxed the crystal itself. Its time sums all of its runs on this crystal, with any search of magnetic orders. A method with structure_from starts from that ground state, whose runs its time leaves out, and so does one with relaxed_again_from, which then relaxes the crystal by its own method. Runs on elements and free atoms, which many crystals share, are mostly left out too. Machines differ, so like runs' times can differ severalfold. K-points are counted before symmetry."], "calculated": {"the local density approximation": [{"method": "LDA", "program": "our DFT code", "notes": ["Its PAW files were made for PBE, and in tests two programs' LDA formation energies typically differed by 0.01 eV per atom, and by 0.02 in oxides."], "values": {"formation energy": 0.365}, "vCPU_hours": 0.061, "longest_run": "Our DFT code, LDA single point with band energies (2 atoms, 9×9×9 k-mesh, bands at 6 k-points): 9 s on 4 vCPUs (Intel Xeon)"}], "GGAs": [{"method": "AM05", "program": "VASP 6.6.1", "values": {"formation energy": 0.364}}, {"method": "BLYP", "program": "our DFT code", "values": {"formation energy": 0.405}, "vCPU_hours": 0.073, "longest_run": "Our DFT code, BLYP relaxation (2 atoms, 8×8×8 k-mesh, 5 steps): 16 s on 4 vCPUs (Intel Xeon)"}, {"method": "PBE", "program": "VASP 6.6.1", "values": {"formation energy": 0.37}}, {"method": "PBE", "program": "our DFT code", "values": {"formation energy": 0.364}, "vCPU_hours": 0.037, "longest_run": "Our DFT code, PBE single point (2 atoms, 6×6×6 k-mesh, spin-polarised): 5 s on 4 vCPUs (AMD EPYC)"}, {"method": "PBEsol", "program": "our DFT code", "values": {"formation energy": 0.356}, "vCPU_hours": 0.067, "longest_run": "Our DFT code, PBEsol single point with band energies (2 atoms, 9×9×9 k-mesh, bands at 132 k-points): 12 s on 4 vCPUs (Intel Xeon)"}, {"method": "PBEsol", "program": "VASP 6.6.1", "values": {"formation energy": 0.364}}, {"method": "revPBE", "program": "our DFT code", "values": {"formation energy": 0.357}, "vCPU_hours": 0.067, "longest_run": "Our DFT code, revPBE single point (2 atoms, 1,024 k-points): 13 s on 4 vCPUs (Intel Xeon)"}, {"method": "RPBE", "program": "our DFT code", "values": {"formation energy": 0.354}, "vCPU_hours": 0.057, "longest_run": "Our DFT code, RPBE relaxation (2 atoms, 8×8×8 k-mesh, 5 steps): 9 s on 4 vCPUs (Intel Xeon)"}], "GGAs with dispersion forces": [{"method": "BEEF-vdW", "program": "VASP 6.6.1", "values": {"formation energy": 0.378}}, {"method": "optB86b-vdW", "program": "VASP 6.6.1", "values": {"formation energy": 0.357}}, {"method": "optB88-vdW", "program": "VASP 6.6.1", "values": {"formation energy": 0.364}}, {"method": "PBE+D3", "program": "our DFT code", "values": {"formation energy": 0.349}, "vCPU_hours": 0.04, "longest_run": "Our DFT code, PBE+D3 single point (2 atoms, 6×6×6 k-mesh, spin-polarised): 6 s on 4 vCPUs (AMD EPYC)"}, {"method": "rev-vdW-DF2", "program": "VASP 6.6.1", "values": {"formation energy": 0.374}}, {"method": "revPBE+D3", "program": "our DFT code", "values": {"formation energy": 0.338}, "vCPU_hours": 0.066, "longest_run": "Our DFT code, revPBE+D3 relaxation (2 atoms, 8×8×8 k-mesh, 4 steps): 12 s on 4 vCPUs (Intel Xeon)"}, {"method": "rVV10", "program": "VASP 6.6.1", "values": {"formation energy": 0.402}}, {"method": "vdW-DF-cx", "program": "VASP 6.6.1", "values": {"formation energy": 0.35}}, {"method": "vdW-DF2", "program": "VASP 6.6.1", "values": {"formation energy": 0.45}}, {"method": "vdW-DF3-opt2", "program": "VASP 6.6.1", "values": {"formation energy": 0.378}}], "meta-GGAs": [{"method": "LAK", "program": "VASP 6.6.1", "values": {"formation energy": 0.34}}, {"method": "MS2", "program": "VASP 6.6.1", "values": {"formation energy": 0.317}}, {"method": "revTPSS", "program": "VASP 6.6.1", "notes": ["In our tests this functional took one or more elements, which it isn't run on, to energies that seem too low by over 0.1 eV per atom. A compound could do the same."], "values": {"formation energy": 0.369}}, {"method": "r²SCAN", "program": "our DFT code", "values": {"formation energy": 0.304, "cohesive energy": 4.06}, "vCPU_hours": 0.069, "longest_run": "Our DFT code, r²SCAN single point (2 atoms, 1,024 k-points): 11 s on 4 vCPUs (Intel Xeon)"}, {"method": "r²SCAN", "program": "VASP 6.6.1", "values": {"formation energy": 0.307, "cohesive energy": 4.04}}, {"method": "r²SCAN", "program": "ABINIT 10.8.3", "values": {"formation energy": 0.3}}, {"method": "r²SCAN+D3", "program": "our DFT code", "values": {"formation energy": 0.296}, "vCPU_hours": 0.07, "longest_run": "Our DFT code, r²SCAN+D3 single point with band energies (2 atoms, 9×9×9 k-mesh, bands at 132 k-points): 16 s on 4 vCPUs (Intel Xeon)"}, {"method": "r²SCAN+D4", "program": "our DFT code", "values": {"formation energy": 0.296}, "vCPU_hours": 0.06, "longest_run": "Our DFT code, r²SCAN+D4 single point (2 atoms, 1,024 k-points): 14 s on 4 vCPUs (Intel Xeon)"}, {"method": "r²SCAN+rVV10", "program": "our DFT code", "values": {"formation energy": 0.299, "cohesive energy": 4.25}, "vCPU_hours": 0.077, "longest_run": "Our DFT code, r²SCAN+rVV10 relaxation (2 atoms, 8×8×8 k-mesh, 4 steps): 15 s on 4 vCPUs (Intel Xeon)"}, {"method": "r²SCAN-L", "program": "VASP 6.6.1", "notes": ["In our tests this functional took one or more elements, which it isn't run on, to energies that seem too low by over 0.1 eV per atom. A compound could do the same."], "values": {"formation energy": 0.317}}, {"method": "SCAN", "program": "VASP 6.6.1", "values": {"formation energy": 0.383}}, {"method": "r²SCAN+rVV10, corrected for spin–orbit coupling", "program": "our DFT code", "structure_from": "r²SCAN+rVV10", "spin_orbit_shift_from": {"formation energy": "r²SCAN+rVV10+SOC in our DFT code"}, "values": {"formation energy": 0.304}, "vCPU_hours": 0.01, "longest_run": "Our DFT code, r²SCAN+rVV10+SOC single point with band energies (2 atoms, 7×7×7 k-mesh, bands at 10 k-points): 9 s on 4 vCPUs (Intel Xeon)"}, {"method": "r²SCAN, corrected for spin–orbit coupling", "program": "our DFT code", "structure_from": "r²SCAN", "spin_orbit_shift_from": {"formation energy": "r²SCAN+SOC in our DFT code"}, "values": {"formation energy": 0.309}, "vCPU_hours": 0.016, "longest_run": "Our DFT code, r²SCAN+SOC single point with band energies (2 atoms, 7×7×7 k-mesh, bands at 10 k-points): 14 s on 4 vCPUs (Intel Xeon)"}], "hybrid functionals": [{"method": "HSE06", "program": "our DFT code", "values": {"formation energy": 0.299}, "vCPU_hours": 0.33, "longest_run": "Our DFT code, r²SCAN single point with band energies (2 atoms, 9×9×9 k-mesh, bands at 132 k-points): 17 s on 4 vCPUs (Intel Xeon)"}, {"method": "HSE06", "program": "VASP 6.6.1", "values": {"formation energy": 0.307}}, {"method": "HSE06+D3", "program": "our DFT code", "values": {"formation energy": 0.277}, "vCPU_hours": 0.31, "longest_run": "Our DFT code, HSE06+D3 relaxation (2 atoms, 6×6×6 k-mesh, 4 steps): 19 s on 16 vCPUs (Intel Xeon)"}, {"method": "HSEsol", "program": "our DFT code", "values": {"formation energy": 0.295}, "vCPU_hours": 0.56, "longest_run": "Our DFT code, HSEsol relaxation (2 atoms, 6×6×6 k-mesh, 4 steps): 69 s on 16 vCPUs (Intel Xeon)"}, {"method": "PBE0", "program": "our DFT code", "values": {"formation energy": 0.287}, "vCPU_hours": 0.62, "longest_run": "Our DFT code, PBE0 single point with band energies (2 atoms, 432 k-points, bands at 1 k-point): 57 s on 16 vCPUs (Intel Xeon)"}, {"method": "r²SCAN0", "program": "our DFT code", "values": {"formation energy": 0.262}, "vCPU_hours": 0.38, "longest_run": "Our DFT code, r²SCAN0 single point with band energies (2 atoms, 432 k-points, bands at 1 k-point): 20 s on 16 vCPUs (Intel Xeon)"}, {"method": "r²SCANh", "program": "our DFT code", "values": {"formation energy": 0.289}, "vCPU_hours": 0.28, "longest_run": "Our DFT code, r²SCANh relaxation (2 atoms, 6×6×6 k-mesh, 4 steps): 19 s on 16 vCPUs (Intel Xeon)"}, {"method": "HSE06, corrected for spin–orbit coupling", "program": "our DFT code", "structure_from": "HSE06", "spin_orbit_shift_from": {"formation energy": "r²SCAN+SOC in our DFT code"}, "values": {"formation energy": 0.304}, "vCPU_hours": 0.15, "longest_run": "Our DFT code, HSE06+SOC single point with band energies (2 atoms, 5×5×5 k-mesh, bands at 2 k-points): 33 s on 16 vCPUs (Intel Xeon)"}]}, "without_a_value": [{"methods": ["B3LYP in our DFT code"], "why": "It ran, and gave no value of this that we count. Its report says: Elemental Sb couldn't be calculated in B3LYP, so there is no formation energy."}, {"methods": ["OFR2 in VASP"], "why": "Our set-up doesn't run it."}]}